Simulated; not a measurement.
{"film": "amorphous Ga–Zn oxide (Ga:Zn = 1:2)", "defect": "one H in an oxygen vacancy", "method": "Plane-wave PAW DFT in VASP 6.6.1, with the potentials In_d, Ga_d_GW, Zn, O and H, at 450 eV, in a periodic amorphous cell of about 72 metal atoms, made self-consistent at the one k-point (¼, ¼, ¼). Each run begins with a rough one in PBEsol, which in a charged cell gives a BRMIX warning, as it starts from neutral atoms. Every run is a single point at a structure that r²SCAN relaxed in our DFT code, in a cell that a learned potential had quenched. A defect's structure is a minimum from a search about one site. It needn't be the lowest there, nor its charge the stable one. The cell has one defect for about 100 O, and a uniform background cancels any charge. Its O are matched to the perfect film's by the least movement, which also names any vacant site, and a distance from the defect is from the nearest of that site and its H. r²SCAN and LAK are meta-GGAs, and HSE06 is a screened hybrid. A quadrupole coupling, as NMR sees it, is C_Q = eQV_zz/h, where V_zz is the largest principal value in size of the electric field gradient at the nucleus, with the atoms at rest and no spin. η is that tensor's asymmetry, from 0 to 1, and near 1 the sign of C_Q means little. Q is 2.85783 for ²H, −25.58 for ¹⁷O, 772 for ¹¹⁵In, 107 for ⁷¹Ga and 122 for ⁶⁷Zn, in mb (Pyykkö, Mol. Phys. 116, 1328, 2018), the last good to 8%. The cores are frozen, so their polarisation is left out. The atoms described are any H, any hydroxyl's O, the nearest metal to any H on metal and, where electrons are trapped, the nearby metal or pair of metals whose spheres gain most s electrons in r²SCAN. Beside an H, those must also match the metals that hold the electrons in our DFT code. If that leaves no O or no metal, the most changed one is added, which is that within 4 Å whose 1s level the defect moves most, up or down. In, Ga and Zn count as bonded to O within 2.65, 2.35 and 2.5 Å, and to H within 2.45, 2.2 and 2.25, and H to O within 1.3.", "film's_making": "The film is modelled by 7 cubic, periodic and stoichiometric cells of 156 atoms, with no surface and no hydrogen of their own. A learned potential cooled each from a melt, at 30 K/ps from 1,900 to 700 K, at no pressure. Most compositions were cooled more slowly, but those like this one then tend to crystallise. 1 more of this film's cells was dropped for beginning to crystallise. r²SCAN relaxed the cells to zero pressure, though a cube keeps a shear stress of about 1 GPa, and aged them: it put a vacancy (neutral, and +2) or a proton at each O, or a hydride beside each metal atom, relaxed, undid that and relaxed again, and kept any form that was over 0.04 eV lower with no O–O or metal–metal bond. A wider search can still find lower ones. A sputtered or ALD film isn't made so, and its structure may differ.", "known_errors": "Against PySCF's r²SCAN with all electrons in 11 small molecules, the gradients at In, Ga and Zn were on average 10 to 12% too small with the usual potentials, and 2 to 4% with semicore ones, which free the next s and p shells. With either they were about 4% too small at O, and 3% too large at H. In four cells of amorphous InGaZnO₄, semicore potentials raised In's by 10%, Ga's by 9% and Zn's by 4%. No value here is corrected for that. In five defects' cells with the usual potentials, a cutoff of 600 eV or four k-points moved an element's in r²SCAN by under 1% on average. No larger cell was tried, and no second code has repeated a film.", "lab_check": "Against seven measured couplings of Zn, Ga and O in crystalline oxides and hydroxides, r²SCAN's median miss was 20%, which misses our bar of 15%, LAK's 20% and HSE06's 18%. r²SCAN's were 20 to 26% too small at three Ga, 43% at the one Zn, and up to 17% too large at three O. With semicore potentials, which we tried afterwards, its median miss was 18%. We found none at In or H, or in a film.", "series": "Quadrupole couplings: single H atoms in oxygen vacancies in amorphous Ga–Zn oxide (Ga:Zn = 1:2)", "cell": {"name": "cell 1, site 123", "atoms_with_no_defect": "Ga24 Zn48 O84", "side_Å": 12.56, "film's_density_g/cm³": 5.14}, "charge": "−1", "hydrogen_is": "H on metal", "metals_about_the_vacant_site_in_the_perfect_film": "GaZn3", "atoms_within_4_Å_of_the_defect_or_described_below,_by_their_numbers_in_this_cell,_xyz_in_Å": "the vacant site: 2.52 2.83 -0.95; H 155: 0.00 0.00 0.00; Zn 66: 2.13 1.63 -0.06; Zn 29: 3.91 2.36 -1.58; Ga 15: 0.66 -0.67 1.33; Zn 33: -0.80 1.23 -0.97; Zn 42: 1.60 2.30 -2.46; Zn 46: 1.39 4.42 -0.33; O 115: 0.38 2.63 0.02; O 84: 1.29 -2.09 0.14; O 93: -0.74 0.48 2.36; O 152: 0.91 4.19 -2.42; O 116: 2.40 0.28 1.34; O 138: 3.00 5.02 0.70; O 133: -2.62 0.97 -0.30; O 94: 0.21 1.03 -2.61; O 73: 5.19 3.78 -0.95; O 107: 3.24 2.19 -3.64; Zn 30: -2.60 -0.17 1.34; Zn 59: -0.15 2.27 1.90; O 103: -1.72 -1.91 1.52; O 77: -1.23 -2.28 -1.51; Ga 23: 0.57 -2.63 -1.44; O 120: 5.16 1.14 -0.66; Zn 48: 4.42 5.55 -0.58; O 90: 3.08 6.01 -1.99; Zn 61: 2.98 3.86 2.31; O 131: 0.80 -1.72 2.89; Zn 47: 5.74 2.51 0.61; O 92: 4.46 2.60 2.22; Zn 44: -2.29 -2.95 0.03; Zn 60: 2.04 5.51 -3.50; Zn 27: 0.64 -0.34 -3.88; O 86: 1.25 3.21 2.79; O 80: 0.12 5.71 0.45", "about_this_form": ["A wider search in r²SCAN has since found a lower form at this site and charge.", "Its H is bonded as at charge +1, and metals nearby trap the two further electrons. Except in Ga-rich films with no In, such forms nearly always lie over their site's form at +1 in HSE06, even with the Fermi level at the conduction edge."], "nuclei": [{"nucleus": "²H of atom 155", "is": "an H on metal", "neighbours_(and_how_many_O_each_metal_has)": "Ga at 1.63 Å (4 O), Zn at 1.76 Å (3 O); nearest O at 2.46 and 2.52 Å", "C_Q_MHz": {"r²SCAN": 0.089, "LAK": 0.092, "HSE06": 0.092}, "η": {"r²SCAN": 0.05, "LAK": 0.05, "HSE06": 0.04}}, {"nucleus": "¹⁷O of atom 152", "is": "the most changed O within 4 Å", "neighbours_(and_how_many_O_each_metal_has)": "Ga at 1.86 Å (4 O), Zn at 2.01 Å (3 O), Zn at 2.05 Å (4 O), Zn at 2.15 Å (4 O)", "from_the_defect_Å": 2.57, "in_the_perfect_film": "Ga at 1.82 Å (4 O), Zn at 1.97 Å (4 O), Zn at 1.98 Å (4 O), Zn at 2.40 Å (5 O)", "moved_from_there_Å": 0.27, "in_the_perfect_film_in_r²SCAN": {"C_Q_MHz": 3.45, "η": 0.48}, "C_Q_MHz": {"r²SCAN": -2.52, "LAK": -2.4, "HSE06": -2.65}, "η": {"r²SCAN": 0.22, "LAK": 0.18, "HSE06": 0.23}}, {"nucleus": "⁷¹Ga of atom 15", "is": "the nearest metal to an H on metal", "neighbours": "O at 1.89, 1.96, 1.98 and 2.08 Å; H at 1.63 Å; nearest metal Ga at 2.96 Å", "from_the_defect_Å": 1.63, "in_the_perfect_film": "O at 1.89, 1.90, 1.91, 1.96 and 2.12 Å; nearest metal Zn at 2.83 Å", "moved_from_there_Å": 0.15, "in_the_perfect_film_in_r²SCAN": {"C_Q_MHz": -23.6, "η": 0.62}, "C_Q_MHz": {"r²SCAN": -25.6, "LAK": -26.0, "HSE06": -26.1}, "η": {"r²SCAN": 0.62, "LAK": 0.61, "HSE06": 0.62}}, {"nucleus": "⁶⁷Zn of atom 66", "is": "a metal with a share of the trapped electrons", "neighbours": "O at 1.96 and 2.01 Å; nearest metal Zn at 2.45 Å", "from_the_defect_Å": 1.54, "in_the_perfect_film": "O at 1.85, 1.93, 2.02 and 2.27 Å; nearest metal Zn at 2.79 Å", "moved_from_there_Å": 0.56, "s_electrons_gained_in_r²SCAN": 0.11, "in_the_perfect_film_in_r²SCAN": {"C_Q_MHz": -35.0, "η": 0.5}, "C_Q_MHz": {"r²SCAN": 43.8, "LAK": 44.7, "HSE06": 44.8}, "η": {"r²SCAN": 0.28, "LAK": 0.28, "HSE06": 0.3}}, {"nucleus": "⁶⁷Zn of atom 29", "is": "a metal with a share of the trapped electrons", "neighbours": "O at 1.97, 2.02 and 2.18 Å; nearest metal Zn at 2.45 Å", "from_the_defect_Å": 1.6, "in_the_perfect_film": "O at 1.98, 2.01, 2.02, 2.07 and 2.30 Å; nearest metal Ga at 2.84 Å", "moved_from_there_Å": 0.52, "s_electrons_gained_in_r²SCAN": 0.11, "in_the_perfect_film_in_r²SCAN": {"C_Q_MHz": -14.6, "η": 0.92}, "C_Q_MHz": {"r²SCAN": -20.9, "LAK": -21.5, "HSE06": -22.2}, "η": {"r²SCAN": 0.78, "LAK": 0.75, "HSE06": 0.72}}], "other_atoms_within_4_Å": {"columns": "the atom (and its neighbours), its distance from the defect in Å, C_Q in MHz in the perfect film in r²SCAN, the same here in r²SCAN, LAK and HSE06, and η here in r²SCAN", "rows": ["Zn 33 (3 O and 1 H, was 4 O) 1.76 36.8 -23.8 -24.0 -25.1 0.74", "Zn 42 (3 O, was 4 O) 1.85 -24.7 -19.9 -19.8 -20.8 0.90", "Zn 46 (4 O, was 5 O) 2.04 -22.3 16.0 16.3 16.5 0.62", "O 115 (Zn4, was GaZn3) 2.36 2.95 -1.60 -1.57 -1.66 0.50", "O 84 (Ga2Zn) 2.46 4.68 -4.56 -4.30 -4.74 0.84", "O 93 (Ga2Zn2) 2.52 -2.05 -2.82 -2.69 -2.94 0.57", "O 116 (GaZn3) 2.76 1.74 -1.91 -1.77 -2.07 0.89", "O 138 (Zn4) 2.78 2.30 3.12 2.93 3.22 0.80", "O 133 (Zn4) 2.81 3.28 2.49 2.32 2.58 0.56", "O 94 (Zn3) 2.81 5.02 4.29 3.98 4.51 0.62", "O 73 (GaZn3) 2.83 1.54 -1.64 -1.48 -1.78 0.12", "O 107 (GaZn3) 2.86 -2.71 3.99 3.72 4.12 0.73", "Zn 30 (4 O) 2.94 23.4 26.8 27.4 27.1 0.47", "Zn 59 (4 O) 2.96 24.8 20.6 20.8 20.8 0.84", "O 103 (GaZn2) 2.99 4.29 -3.93 -3.68 -4.07 0.94", "O 77 (Ga2Zn, was Ga2Zn2) 3.00 -2.22 4.73 4.39 4.90 0.40", "Ga 23 (4 O) 3.05 20.9 17.5 17.4 18.1 0.68", "O 120 (GaZn2) 3.15 4.17 -4.24 -4.02 -4.43 0.97", "Zn 48 (4 O) 3.33 20.4 12.3 12.5 12.4 0.69", "O 90 (GaZn2, was GaZn3) 3.39 3.14 4.88 4.60 5.06 0.17", "Zn 61 (4 O) 3.44 14.0 9.7 9.9 10.0 0.97", "O 131 (Ga2Zn, was Ga2Zn2) 3.46 4.31 4.71 4.49 4.87 0.11", "Zn 47 (4 O) 3.60 -20.1 -22.0 -22.4 -22.9 0.64", "O 92 (Zn4) 3.72 2.02 -2.42 -2.32 -2.48 0.57", "Zn 44 (4 O) 3.73 -16.6 12.0 12.2 12.3 0.80", "Zn 60 (4 O) 3.74 -13.1 -20.9 -21.1 -21.7 0.29", "Zn 27 (4 O) 3.95 22.7 23.1 23.4 23.6 0.48", "O 86 (Zn3, was Zn4) 3.97 5.02 4.30 3.98 4.46 0.19", "O 80 (GaZn3, was Zn3) 3.99 3.92 2.66 2.52 2.74 0.14"]}, "run_times": ["r²SCAN ground state, with core levels and field gradients, in VASP, 2 runs (156 atoms): 458 to 571 s each on 16 vCPUs (AMD EPYC).", "LAK ground state, with core levels and field gradients, in VASP (156 atoms): 417 s on 16 vCPUs (Intel Xeon).", "HSE06 ground state, with core levels and field gradients, in VASP (156 atoms): 1,875 s on 16 vCPUs (AMD EPYC)."]}